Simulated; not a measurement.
{"material": "amorphous Si₈₃Ca₁₇ oxynitride with 47% N", "family": "silicate glasses and oxynitrides", "design": {"base": "Si", "second": "Ca", "second_percent": 17, "third": null, "third_percent": 0, "fourth": null, "fourth_percent": 0, "nitrogen": 47}, "nominal_atomic_percent": {"Ca": 6.85, "N": 28.06, "O": 31.64, "Si": 33.44}, "method": "One cell of this glass, which learned potentials quenched from the melt and DFT then relaxed. One cell's values scatter about the glass's. Springs kept the hot anions from pairing. So fast a quench leaves more disorder than a real glass has, and the composition may really crystallise or unmix. VASP then calculated the cells in r²SCAN+rVV10 at one k-point, without spin. A cell counts as relaxed if no force is over 0.15 eV/Å. A learned potential proposes how the ions follow a strain or a field, and directions in which it slides are pinned. That can leave one cell's modulus a fifth too high. The moduli are Voigt's averages, an upper bound. Neighbours are counted within 1.32 times the cation's usual distance to its three nearest anions, and their means are over the cations. The mean bond length averages each kind of bond's median. The formation energy is from the elements' crystals and molecules, whose runs had their own cutoff and k-meshes, with no correction. The electrons' responses are plain r²SCAN's. The spectrum is of independent electrons on a finer mesh, with the empty bands raised by HSE06's shift. Tauc's line is fitted where α is 30,000 to 200,000 per cm, and no gap is given where it ends well below the cells' lowest transitions. The index is at 633 nm, from ε∞ in a finite field, with that spectrum's dispersion.", "check_against_measurements": {"summary": "Against measurements on dense films and bulk glasses of oxides and oxynitrides, this method's mean error, and its root-mean-square error in a change, were: density 1% low and 5% (45 cases); Young's modulus 18% low and 21% (29 cases); index 1% high and 3% (34 cases); dielectric constant κ 3% low and 37% (76 cases); Tauc gap 13% low and 23% (31 cases, and 1 with no value). Over amorphous materials of all sorts, they were 1% high and 2% for 50 bond lengths, and 1% high and 13% for 53 coordination numbers. No formation energy or thermal conductivity was compared.", "properties": {"density": {"bar": "met", "least_change_taken_as_resolved": "12%"}, "Young's modulus": {"bar": "missed, with an error in a change of 21% (23% among films), against a bar of 11% and 64% for predicting no change", "least_change_taken_as_resolved": "26%"}, "refractive index": {"bar": "missed, with an error in a change of 4.1% among films, against a bar of 3.5% and 19% for predicting no change", "least_change_taken_as_resolved": "7%"}, "dielectric constant κ": {"bar": "missed, with an error in a change of 37% (45% among films), against a bar of 15% and 90% for predicting no change", "least_change_taken_as_resolved": "57%"}, "Tauc gap": {"bar": "missed, with an error in a change of 23%, against a bar of 9% and 39% for predicting no change", "least_change_taken_as_resolved": "26%"}, "mean bond length": {"bar": "missed, with an error in a change of 2.7% among films, against a bar of 2% and 22% for predicting no change", "least_change_taken_as_resolved": "4%"}, "mean coordination number": {"bar": "missed, with an error in a change of 13% (15% among films), against a bar of 10% and 69% for predicting no change", "least_change_taken_as_resolved": "17%"}}}, "atoms_in_the_cell": {"Ca": 7, "N": 28, "O": 31, "Si": 33}, "density_g_per_cm3": 2.808, "youngs_modulus_gpa": 144.214, "mean_coordination": 4.325, "mean_bond_length_angstrom": 1.88, "formation_energy_ev_per_atom": -2.128, "static_dielectric_constant": 7.665, "refractive_index": 1.778, "tauc_gap_ev": 5.263, "bulk_modulus_gpa": 103.572, "shear_modulus_gpa": 56.87, "electronic_dielectric_constant": 3.094, "hse06_gap_between_levels_at_gamma_ev": 4.328, "failures": [], "structure_from_the_learned_potential": {"cubic_cell_side_angstrom": 10.752, "positions_angstrom": {"Ca": [[2.736, 5.85, 3.888], [6.59, 0.682, 3.085], [9.376, 3.355, 7.154], [2.371, 6.21, 10.652], [10.244, 7.101, 2.417], [4.161, 2.557, 10.447], [7.036, 7.108, 4.683]], "N": [[1.528, 7.315, 8.765], [0.755, 4.883, 4.814], [4.19, 9.907, 8.216], [2.367, 1.058, 4.034], [3.494, 9.404, 2.385], [3.878, 3.768, 3.591], [8.638, 4.292, 1.314], [0.732, 4.616, 0.694], [2.597, 8.752, 6.347], [8.685, 7.527, 8.398], [6.313, 5.343, 10.613], [9.063, 3.364, 4.027], [8.13, 5.752, 6.456], [10.711, 1.682, 8.316], [5.126, 7.209, 9.33], [5.828, 1.2, 9.447], [10.666, 7.619, 6.452], [1.232, 9.973, 8.528], [6.621, 9.442, 8.228], [0.834, 10.005, 2.292], [6.163, 2.354, 4.512], [4.514, 7.492, 4.103], [0.078, 10.469, 6.026], [0.076, 2.145, 5.22], [6.57, 4.404, 2.701], [8.954, 9.117, 1.924], [7.424, 8.038, 0.119], [2.247, 0.958, 6.827]], "O": [[9.582, 6.295, 10.669], [4.383, 1.119, 2.723], [2.041, 8.706, 0.162], [4.962, 7.28, 1.3], [6.541, 2.635, 0.669], [9.228, 0.562, 3.437], [5.907, 4.957, 5.198], [8.417, 8.909, 6.079], [10.244, 8.693, 10.243], [7.123, 3.263, 6.92], [0.667, 3.002, 2.81], [9.207, 10.21, 8.163], [5.862, 0.881, 6.779], [2.633, 2.563, 1.492], [1.786, 7.28, 2.249], [5.672, 5.089, 7.789], [8.269, 1.318, 5.789], [4.378, 10.049, 4.827], [7.027, 0.045, 0.899], [6.281, 9.03, 2.555], [5.16, 7.925, 6.583], [8.577, 1.411, 10.068], [10.556, 5.289, 7.424], [9.623, 3.727, 9.627], [10.087, 8.797, 4.076], [2.482, 2.125, 9.305], [2.249, 6.125, 6.477], [3.838, 4.723, 9.741], [8.631, 6.032, 3.483], [0.201, 1.962, 0.391], [1.63, 3.576, 7.163]], "Si": [[1.573, 7.518, 7.1], [3.227, 2.326, 3.063], [8.978, 7.669, 10.064], [5.155, 5.451, 9.249], [6.93, 4.208, 1.017], [1.275, 0.917, 5.384], [1.132, 4.931, 6.44], [6.748, 4.851, 6.611], [9.281, 1.722, 4.574], [0.062, 3.545, 4.189], [8.164, 9.042, 7.726], [8.29, 4.536, 3.017], [5.532, 3.818, 3.986], [1.933, 8.889, 1.817], [5.638, 0.144, 8.212], [1.068, 3.066, 1.244], [10.069, 8.983, 5.65], [10.052, 9.946, 2.814], [9.452, 6.534, 7.159], [1.036, 8.671, 9.62], [4.76, 8.266, 2.613], [7.03, 1.29, 10.541], [7.476, 9.243, 1.334], [6.035, 7.058, 0.054], [2.645, 10.126, 7.503], [1.698, 2.158, 7.971], [4.103, 8.498, 5.43], [3.541, 10.664, 3.534], [10.673, 0.029, 7.764], [5.2, 8.461, 8.157], [6.733, 1.959, 5.983], [9.879, 4.718, 0.204], [10.009, 2.117, 9.846]]}}, "structure_relaxed_by_dft": {"cubic_cell_side_angstrom": 10.741, "positions_angstrom": {"Ca": [[2.723, 5.846, 3.88], [6.586, 0.701, 3.067], [9.369, 3.38, 7.126], [2.363, 6.204, 10.648], [10.226, 7.087, 2.41], [4.157, 2.541, 10.447], [7.027, 7.097, 4.699]], "N": [[1.545, 7.31, 8.758], [0.75, 4.891, 4.818], [4.186, 9.897, 8.212], [2.365, 1.052, 4.031], [3.496, 9.397, 2.378], [3.864, 3.774, 3.587], [8.63, 4.297, 1.32], [0.732, 4.614, 0.691], [2.593, 8.749, 6.334], [8.675, 7.523, 8.392], [6.299, 5.325, 10.595], [9.058, 3.367, 4.029], [8.134, 5.717, 6.478], [10.701, 1.687, 8.302], [5.111, 7.192, 9.316], [5.824, 1.223, 9.423], [10.66, 7.617, 6.453], [1.229, 9.966, 8.517], [6.613, 9.429, 8.232], [0.833, 10.013, 2.277], [6.154, 2.358, 4.502], [4.508, 7.475, 4.096], [0.075, 10.462, 6.016], [0.078, 2.148, 5.218], [6.555, 4.411, 2.699], [8.943, 9.1, 1.915], [7.414, 8.017, 0.12], [2.25, 0.961, 6.825]], "O": [[9.574, 6.29, 10.658], [4.386, 1.13, 2.715], [2.058, 8.7, 0.159], [4.954, 7.264, 1.299], [6.547, 2.62, 0.688], [9.215, 0.564, 3.429], [5.908, 4.957, 5.193], [8.407, 8.885, 6.065], [10.248, 8.678, 10.237], [7.114, 3.245, 6.92], [0.701, 3.019, 2.818], [9.191, 10.207, 8.147], [5.848, 0.866, 6.762], [2.632, 2.552, 1.479], [1.781, 7.281, 2.245], [5.64, 5.061, 7.776], [8.256, 1.308, 5.782], [4.391, 10.034, 4.812], [7.002, 0.035, 0.886], [6.272, 9.017, 2.56], [5.161, 7.914, 6.572], [8.574, 1.395, 10.067], [10.562, 5.293, 7.433], [9.602, 3.728, 9.612], [10.094, 8.785, 4.062], [2.471, 2.13, 9.31], [2.265, 6.122, 6.471], [3.817, 4.71, 9.747], [8.624, 6.031, 3.498], [0.188, 1.966, 0.399], [1.641, 3.575, 7.157]], "Si": [[1.582, 7.514, 7.095], [3.211, 2.328, 3.06], [8.971, 7.667, 10.058], [5.133, 5.434, 9.239], [6.922, 4.204, 1.02], [1.275, 0.918, 5.384], [1.141, 4.933, 6.44], [6.735, 4.834, 6.615], [9.274, 1.721, 4.573], [0.065, 3.548, 4.19], [8.152, 9.031, 7.719], [8.274, 4.535, 3.024], [5.519, 3.822, 3.978], [1.934, 8.894, 1.807], [5.632, 0.144, 8.204], [1.071, 3.066, 1.242], [10.064, 8.974, 5.638], [10.038, 9.939, 2.802], [9.449, 6.53, 7.163], [1.047, 8.665, 9.608], [4.753, 8.252, 2.609], [7.021, 1.285, 10.527], [7.461, 9.227, 1.333], [6.024, 7.041, 0.05], [2.644, 10.118, 7.496], [1.7, 2.158, 7.965], [4.097, 8.485, 5.421], [3.545, 10.656, 3.525], [10.659, 0.03, 7.752], [5.192, 8.451, 8.148], [6.719, 1.947, 5.973], [9.868, 4.714, 0.205], [9.996, 2.117, 9.83]]}}, "run_times": ["melt and quench on the learned potential PET-MAD-S 1.6 (with VASP's single points, to correct its pressure), 6 runs (99 to 102 atoms): 4,799 to 7,822 s each on 4 vCPUs (AMD EPYC).", "r²SCAN+rVV10 relaxation in VASP, 6 runs (99 to 102 atoms): 370 to 871 s each on 16 vCPUs (AMD EPYC, Intel Xeon).", "r²SCAN response to a field in VASP, 4 runs (99 to 102 atoms): 1,213 to 2,561 s each on 16 vCPUs (AMD EPYC).", "r²SCAN+rVV10 force constants in VASP, 4 runs (99 to 102 atoms): 611 to 933 s each on 16 vCPUs (AMD EPYC).", "r²SCAN+rVV10 elastic constants in VASP, 6 runs (99 to 102 atoms): 631 to 1,368 s each on 16 vCPUs (AMD EPYC, Intel Xeon).", "HSE06 levels in VASP, 4 runs (99 to 102 atoms): 121 to 175 s each on 16 vCPUs (AMD EPYC).", "r²SCAN optical spectrum in VASP, 4 runs (99 to 102 atoms): 532 to 780 s each on 16 vCPUs (AMD EPYC)."]}